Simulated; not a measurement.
{"formula": "Y2Pt2Ga3", "space_group": "C2/m", "property": "electric field gradients and quadrupole couplings", "method": {"name": "r²SCAN", "program": "dft", "known_error": "These runs use's own PAW data, which differ from the ground state's."}, "notes": ["The gradients are for atoms at rest. Vzz is the tensor's principal value of largest size. A coupling is the size of eQVzz/h, for the isotope's tabulated quadrupole moment Q (Stone, IAEA, INDC(NDS)-0833, 2021). A site's number counts its element's sites in the structure's order.", "Spin–orbit coupling is left out, which can move the gradients at and beside Pt. In our tests it moved some heavy elements' by next to nothing, and Bi's in Bi₂Se₃ by over half.", "We haven't compared a gradient at Pt with measurement, so the known error doesn't cover it."], "caution": "Some of these results are doubtful; see the notes after them.", "values": {"sites": {"Y": {"Vzz_1e21_V_per_m2": -4.33, "asymmetry": 0.53}, "Pt": {"Vzz_1e21_V_per_m2": 7.97, "asymmetry": 0.51, "Vzz_axis": "at 30° to its shortest bond (to Ga)"}, "Ga1": {"Vzz_1e21_V_per_m2": 6.48, "asymmetry": 0.83, "isotope": "69Ga", "quadrupole_coupling_size_MHz": 26.8, "highest_NQR_line_MHz": 14.9}, "Ga2": {"Vzz_1e21_V_per_m2": 4.61, "asymmetry": 0.28, "isotope": "69Ga", "quadrupole_coupling_size_MHz": 19.1, "highest_NQR_line_MHz": 9.66}}}, "structure": {"cell": {"a": 10.122, "b": 4.293, "c": 6.67, "beta": 113.69}, "sites": [["Y", "4i", 0.3495, 0, 0.2252], ["Pt", "4i", 0.3586, 0, 0.7803], ["Ga", "2a", 0, 0, 0], ["Ga", "4i", 0.1156, 0, 0.4395]], "relaxed_in": "r²SCAN", "starting_structure": "a calculated one from the Alexandria database"}, "ground_state": {"method": "r²SCAN", "program": "dft", "energy_above_hull_meV_per_atom": 93, "magnetic_order": "none"}, "notes_on_the_results": {"notes": ["By Löwdin's projections in the DFT code, Pt's d orbitals hold 8.95 electrons, and dxy + dx²−y² − (dxz + dyz)/2 − dz² is +0.04, with z along the axis of Vzz. These counts move charge from anions to cations, so they compare only between sites with like neighbours, and to about 0.03 electron. A positive imbalance makes Vzz more positive, but uneven p orbitals, which aren't counted, often outweigh it.", "The gradient at Pt is what is left of large parts that cancel.", "At Y, Ga1 and Ga2, a coarser mesh of k-points may change the gradient by up to a quarter, or by 0.04 × 10²¹ V/m² where it is small.", "Where the asymmetry is near 1, Vzz's sign and axis say little."]}, "run_times": {"this_property": ["r²SCAN single point with electric field gradients (7 atoms, 2,916 k-points): 54 s on 16 vCPUs (Intel Xeon).", "r²SCAN single point with electric field gradients on a coarser k-mesh as a check (7 atoms, 1,470 k-points): 52 s on 4 vCPUs (Intel Xeon).", "r²SCAN single point (7 atoms, 784 k-points): 14 s on 16 vCPUs (AMD EPYC).", "Together these used 22 vCPU-minutes."]}}